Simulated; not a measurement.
{"material": "amorphous Si₉₀Ba₁₀ oxynitride with 55% N", "nominal_atomic_percent": {"Ba": 4.02, "N": 32.91, "O": 26.93, "Si": 36.14}, "how_its_cells_were_made": "The learned potential PET-MAD-S 1.6 cooled 6 melts of about 97 atoms (starting temperature 3700 to 4300 K) at 81 to 94 K/ps, with its pressure corrected to DFT's, to 45% of their starting temperature, and then to 300 K in a few ps. VASP, in r²SCAN+rVV10 without spin, then relaxed each glass's atoms and volume at 0 K. Springs kept the hot anions from pairing. So fast a quench leaves more disorder than a real glass has, and the composition may really crystallise or unmix.", "cell": "Number 6 of 6. One cell's values scatter about the glass's.", "atoms_in_the_cell": {"Ba": 3, "N": 32, "O": 27, "Si": 36}, "structure": {"method": "A learned potential's quench, last relaxed in r²SCAN+rVV10 by our DFT code.", "cubic_cell_side_angstrom": 10.91, "positions_angstrom": {"Ba": [[9.75, 6.39, 7.39], [1.41, 9.09, 6.41], [7.34, 0.34, 3.57]], "N": [[8.07, 6.55, 5.0], [8.41, 3.86, 7.42], [1.08, 0.81, 1.41], [6.22, 10.32, 7.3], [10.85, 10.14, 8.37], [9.62, 8.86, 10.56], [8.32, 0.23, 8.93], [9.05, 0.8, 0.54], [0.58, 7.86, 1.81], [2.75, 2.55, 5.66], [4.65, 6.62, 8.79], [1.68, 3.32, 3.57], [6.49, 6.96, 0.97], [4.43, 5.07, 0.43], [9.82, 10.1, 2.21], [5.91, 5.38, 3.07], [3.76, 7.3, 1.95], [8.5, 8.61, 7.83], [7.81, 5.66, 9.55], [8.43, 2.25, 5.47], [3.94, 8.92, 7.97], [1.91, 5.44, 1.75], [4.1, 1.08, 8.11], [2.0, 3.23, 0.78], [6.39, 4.19, 5.26], [6.29, 1.38, 9.75], [4.75, 9.0, 10.73], [0.08, 6.42, 10.09], [9.77, 1.76, 3.13], [8.69, 4.36, 3.53], [10.66, 3.31, 5.51], [2.52, 5.14, 9.65]], "O": [[7.83, 8.34, 2.91], [3.59, 1.52, 10.69], [10.3, 1.97, 7.9], [7.74, 9.26, 5.3], [3.75, 5.04, 4.49], [9.17, 6.39, 1.16], [2.96, 9.85, 1.72], [6.5, 2.01, 7.19], [4.73, 3.59, 9.11], [6.07, 7.75, 6.66], [3.68, 10.82, 6.05], [3.0, 0.86, 3.41], [7.78, 4.5, 1.05], [2.42, 7.8, 9.99], [3.61, 7.02, 6.11], [1.61, 5.13, 5.77], [8.51, 2.92, 9.97], [1.14, 1.46, 9.69], [10.05, 8.35, 4.27], [7.39, 9.72, 0.85], [2.0, 7.03, 4.01], [1.54, 0.84, 7.17], [4.59, 2.84, 3.58], [1.13, 9.92, 3.58], [5.47, 9.2, 2.4], [10.51, 4.06, 1.69], [1.31, 6.92, 7.74]], "Si": [[4.66, 1.96, 9.51], [7.22, 3.14, 6.3], [1.18, 3.94, 2.07], [4.19, 8.88, 1.36], [3.95, 8.18, 9.58], [4.63, 7.46, 7.31], [1.97, 1.69, 0.14], [7.69, 5.96, 0.28], [1.54, 6.56, 9.3], [10.83, 8.98, 2.96], [5.11, 4.31, 4.11], [2.75, 6.1, 5.13], [10.26, 0.88, 1.84], [4.53, 10.42, 7.44], [10.5, 7.47, 0.31], [0.44, 0.78, 8.39], [2.03, 10.83, 2.53], [8.41, 8.03, 4.39], [2.7, 4.75, 0.4], [9.11, 4.77, 1.94], [4.25, 5.14, 9.56], [9.46, 2.93, 4.22], [1.38, 3.6, 5.25], [7.36, 5.3, 4.21], [5.09, 6.12, 1.65], [8.04, 1.36, 10.2], [3.02, 1.29, 6.76], [6.75, 8.49, 1.69], [2.08, 6.99, 2.33], [8.98, 9.98, 0.73], [9.33, 9.64, 8.84], [9.61, 2.74, 6.71], [7.2, 8.93, 6.87], [6.83, 0.7, 8.21], [3.07, 2.36, 3.95], [8.13, 4.16, 9.06]]}}, "density": {"method": "The volume that VASP's r²SCAN+rVV10 gave after the learned potential's quench.", "known_error": "It was 4% from the measured density (root mean square) in 45 oxide glasses and dense films.", "g_per_cm3": 2.95}, "thermal_conductivity": {"method": "Calculated by the harmonic theory of Allen and Feldman, in r²SCAN+rVV10 without spin, by our plane-wave PAW DFT code. That relaxed the cell's atoms again at its volume, to 0.003 eV/Å, and found its force constants by perturbation theory, at 500 eV and Γ. They were interpolated to 4×4×4 wavevectors, with the long-ranged forces of the Born charges. A mode's diffusivity sums its couplings to the others by the heat flux, and we gave that sum's delta function a Gaussian's standard deviation of 1.7 meV, which is four spacings of the lower half of the modes. The modes have Bose–Einstein statistics, and the structure is frozen at every temperature. Anharmonicity, the long free paths of sound waves, any electrons' heat and a film's interfaces are left out.", "known_error": "It usually reads low, and it failed its check on films. For about 55 bulk oxide glasses at room temperature, it gave a median 0.8 of the measured value, and 0.65 to 1.1 for eight in ten. About a quarter of those were measured as diffusivities, which we multiplied by our own heat capacities. For 19 oxide and nitride films the median was 0.8 too, but that range was 0.5 to 1.6, and it predicted the changes between one laboratory's films no better than assuming none. In–Zn and In–Ga–Zn oxides read 0.45 to 0.75, and no oxide of Hf or Zr could be checked. Other temperatures are nearly unchecked, and the cold values can be much lower still, as Si₃N₄'s was at 100 K.", "at_300_k_w_per_m_k": 1.04, "along_x_y_and_z_at_300_k_w_per_m_k": [1.13, 1.0, 0.993], "by_temperature_w_per_m_k": {"100 K": 0.42, "150 K": 0.649, "200 K": 0.819, "250 K": 0.946, "300 K": 1.04, "400 K": 1.17, "500 K": 1.25, "600 K": 1.3}}, "dielectric_response": {"method": "Perturbation theory in r²SCAN+rVV10 by our DFT code, on a shifted 2×2×2 mesh, with the ions' part from the harmonic modes at Γ. One soft mode can dominate that part in a cell.", "known_error": "These weren't themselves checked against measurements. In 356 oxide cells both constants were a median 2% above those of a method in VASP, whose static constant erred by about 25% against measured oxides. That one was 1.6 to 1.8 times too high for five of nine films with much La or Zr, and only 0.4 to 0.6 of the four highest measured constants, those of Nb₂O₅, SrTa₂O₆, LaLuO₃ and a bismuth borate.", "electronic_dielectric_constant": 3.14, "static_dielectric_constant": 6.72, "mean_born_charges_e": {"Ba": 2.65, "N": -2.22, "O": -1.9, "Si": 3.17}}, "run_times": ["r²SCAN+rVV10 relaxation, perturbation theory with a field and Allen–Feldman sums in our DFT code (98 atoms): 325 s on 16 vCPUs (AMD EPYC)."]}